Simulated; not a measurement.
{"material": "amorphous Sn₇₀In₂₄Ga₆ oxide", "family": "amorphous oxide semiconductors", "design": {"base": "Sn", "second": "In", "second_percent": 24, "third": "Ga", "third_percent": 6, "fourth": null, "fourth_percent": 0}, "nominal_atomic_percent": {"Ga": 2.11, "In": 8.42, "O": 64.91, "Sn": 24.56}, "method": "One cell of this glass, which learned potentials quenched from the melt and DFT then relaxed. One cell's values scatter about the glass's. Springs kept the hot anions from pairing. So fast a quench leaves more disorder than a real glass has, and the composition may really crystallise or unmix. VASP then calculated the cells in r²SCAN+rVV10 at one k-point, without spin. A cell counts as relaxed if no force is over 0.15 eV/Å. A learned potential proposes how the ions follow a strain or a field, and directions in which it slides are pinned. That can leave one cell's modulus a fifth too high. The moduli are Voigt's averages, an upper bound. Neighbours are counted within 1.32 times the cation's usual distance to its three nearest anions, and their means are over the cations. The mean bond length averages each kind of bond's median. The formation energy is from the elements' crystals and molecules, whose runs had their own cutoff and k-meshes, with no correction. The electrons' responses are plain r²SCAN's. ε∞ is from our DFT code, by perturbation theory on a 3×3×3 mesh, with the cells as VASP had relaxed them. The ions' part of κ is VASP's, with Born charges from a finite field at one k-point. The spectrum is VASP's, of independent electrons on a 3×3×3 mesh, with the empty bands raised by HSE06's shift. Tauc's line is fitted where α is 30,000 to 200,000 per cm, and no gap is given where it ends well below the cells' lowest transitions. The index is at 633 nm, from our DFT code's ε∞, with that spectrum's dispersion.", "check_against_measurements": {"summary": "Against measurements on dense films and bulk glasses of oxides and oxynitrides, this method's mean error, and its root-mean-square error in a change, were: density 1% low and 5% (45 cases); Young's modulus 18% low and 21% (29 cases); index 1% high and 3% (34 cases); dielectric constant κ 3% low and 37% (76 cases); Tauc gap 13% low and 23% (31 cases, and 1 with no value). Over amorphous materials of all sorts, they were 1% high and 2% for 50 bond lengths, and 1% high and 13% for 53 coordination numbers. No formation energy or thermal conductivity was compared. Those cases had ε∞ from VASP's finite field at one k-point, so the index and κ with our DFT code's ε∞ haven't been compared with measurements.", "properties": {"density": {"bar": "met", "least_change_taken_as_resolved": "12%"}, "Young's modulus": {"bar": "missed, with an error in a change of 21% (23% among films), against a bar of 11% and 64% for predicting no change", "least_change_taken_as_resolved": "26%"}, "refractive index": {"bar": "missed, with an error in a change of 4.1% among films, against a bar of 3.5% and 19% for predicting no change", "least_change_taken_as_resolved": "7%"}, "dielectric constant κ": {"bar": "missed, with an error in a change of 37% (45% among films), against a bar of 15% and 90% for predicting no change", "least_change_taken_as_resolved": "57%"}, "mean bond length": {"bar": "missed, with an error in a change of 2.7% among films, against a bar of 2% and 22% for predicting no change", "least_change_taken_as_resolved": "4%"}, "mean coordination number": {"bar": "missed, with an error in a change of 13% (15% among films), against a bar of 10% and 69% for predicting no change", "least_change_taken_as_resolved": "17%"}}}, "atoms_in_the_cell": {"Ga": 2, "In": 8, "O": 63, "Sn": 24}, "density_g_per_cm3": 6.562, "youngs_modulus_gpa": 135.627, "mean_coordination": 5.765, "mean_bond_length_angstrom": 2.079, "formation_energy_ev_per_atom": -1.785, "static_dielectric_constant": 14.414, "refractive_index": 2.116, "bulk_modulus_gpa": 113.487, "shear_modulus_gpa": 52.131, "electronic_dielectric_constant": 4.259, "hse06_gap_between_levels_at_gamma_ev": 2.392, "failures": [], "structure_from_the_learned_potential": {"cubic_cell_side_angstrom": 10.766, "positions_angstrom": {"Ga": [[10.316, 0.62, 1.519], [1.766, 7.241, 1.979]], "In": [[2.546, 1.558, 1.873], [10.717, 3.207, 3.765], [0.59, 4.116, 0.637], [8.756, 2.426, 6.671], [9.854, 10.569, 8.923], [7.871, 5.346, 5.278], [4.064, 9.126, 7.56], [1.267, 4.588, 6.792]], "O": [[1.903, 2.648, 10.753], [9.484, 4.977, 3.976], [4.066, 2.889, 9.405], [4.041, 5.239, 1.954], [5.743, 4.681, 10.296], [8.529, 7.424, 4.596], [2.739, 5.593, 7.854], [1.245, 10.706, 1.534], [6.778, 9.632, 3.14], [10.423, 8.483, 8.463], [6.644, 1.948, 10.269], [9.49, 10.623, 2.989], [5.837, 9.856, 0.52], [8.685, 6.088, 7.068], [2.772, 8.482, 9.153], [7.761, 4.272, 1.557], [8.376, 0.823, 7.943], [5.224, 4.219, 7.248], [3.134, 8.305, 1.22], [8.851, 7.029, 1.328], [9.616, 3.786, 10.273], [7.212, 3.449, 5.448], [10.106, 2.516, 1.843], [5.945, 1.232, 4.44], [4.556, 8.573, 3.656], [5.798, 9.871, 8.575], [4.259, 4.532, 5.014], [9.343, 0.864, 0.0], [3.508, 0.414, 10.575], [5.526, 9.611, 5.832], [2.553, 9.936, 5.124], [0.843, 7.99, 0.201], [7.18, 1.489, 1.909], [0.522, 8.093, 3.204], [1.807, 3.419, 2.459], [3.106, 0.248, 7.626], [10.192, 3.839, 7.266], [5.904, 1.654, 7.226], [6.118, 6.5, 5.473], [8.201, 10.495, 5.388], [1.017, 1.28, 4.267], [1.065, 0.124, 9.52], [1.48, 4.162, 4.842], [7.773, 3.577, 8.235], [0.529, 5.784, 1.92], [0.048, 0.759, 6.752], [2.541, 6.688, 3.66], [4.077, 0.21, 2.422], [8.069, 6.366, 9.706], [0.003, 6.02, 9.365], [5.853, 7.367, 0.043], [10.758, 9.075, 5.584], [5.244, 7.284, 8.081], [8.383, 9.092, 10.036], [2.035, 2.645, 7.441], [3.65, 1.657, 5.101], [3.368, 7.619, 6.199], [6.347, 6.966, 2.541], [9.19, 1.952, 4.63], [7.834, 8.667, 7.318], [2.334, 5.374, 10.651], [4.404, 2.575, 1.444], [0.562, 6.69, 6.172]], "Sn": [[6.487, 8.097, 4.364], [5.422, 0.946, 0.862], [9.696, 7.623, 10.3], [6.919, 10.559, 7.037], [1.997, 1.078, 6.118], [2.946, 4.729, 3.534], [5.157, 8.454, 1.697], [9.157, 4.904, 8.65], [3.929, 4.155, 0.277], [4.39, 10.55, 4.336], [10.22, 0.106, 4.909], [1.729, 7.99, 5.034], [6.976, 5.89, 0.835], [9.616, 7.818, 6.678], [6.76, 8.165, 9.136], [5.943, 3.127, 8.788], [1.903, 6.733, 9.278], [4.527, 6.007, 6.697], [2.149, 9.662, 10.746], [5.296, 2.821, 5.633], [2.532, 1.578, 9.125], [9.809, 6.714, 3.052], [8.322, 2.591, 0.59], [7.651, 0.619, 3.609]]}}, "structure_relaxed_by_dft": {"cubic_cell_side_angstrom": 10.754, "positions_angstrom": {"Ga": [[10.314, 0.61, 1.518], [1.744, 7.253, 1.964]], "In": [[2.542, 1.565, 1.89], [10.707, 3.217, 3.762], [0.588, 4.117, 0.632], [8.735, 2.42, 6.657], [9.85, 10.556, 8.91], [7.855, 5.342, 5.281], [4.048, 9.12, 7.547], [1.254, 4.593, 6.781]], "O": [[1.879, 2.631, 10.742], [9.469, 4.978, 3.978], [4.058, 2.889, 9.398], [4.081, 5.24, 1.959], [5.748, 4.676, 10.283], [8.519, 7.438, 4.6], [2.742, 5.576, 7.849], [1.261, 10.684, 1.535], [6.773, 9.616, 3.145], [10.415, 8.464, 8.455], [6.642, 1.933, 10.243], [9.483, 10.593, 2.988], [5.849, 9.824, 0.525], [8.682, 6.079, 7.06], [2.772, 8.468, 9.144], [7.743, 4.244, 1.553], [8.372, 0.816, 7.931], [5.214, 4.211, 7.241], [3.134, 8.297, 1.213], [8.832, 7.021, 1.327], [9.603, 3.775, 10.257], [7.198, 3.442, 5.416], [10.103, 2.506, 1.846], [5.941, 1.228, 4.432], [4.546, 8.557, 3.653], [5.779, 9.871, 8.576], [4.263, 4.525, 5.002], [9.342, 0.853, 10.746], [3.519, 0.408, 10.546], [5.516, 9.597, 5.827], [2.549, 9.929, 5.112], [0.829, 8.001, 0.21], [7.174, 1.468, 1.895], [0.506, 8.105, 3.205], [1.821, 3.439, 2.446], [3.107, 0.258, 7.614], [10.171, 3.831, 7.248], [5.902, 1.652, 7.212], [6.102, 6.496, 5.487], [8.191, 10.481, 5.386], [1.023, 1.29, 4.248], [1.07, 0.117, 9.503], [1.484, 4.175, 4.832], [7.76, 3.571, 8.22], [0.51, 5.789, 1.911], [0.056, 0.762, 6.742], [2.531, 6.693, 3.646], [4.076, 0.208, 2.416], [8.059, 6.354, 9.693], [0.009, 5.999, 9.362], [5.835, 7.344, 0.053], [10.748, 9.075, 5.585], [5.231, 7.269, 8.089], [8.373, 9.087, 10.037], [2.02, 2.653, 7.435], [3.647, 1.665, 5.095], [3.351, 7.606, 6.195], [6.358, 6.94, 2.561], [9.176, 1.95, 4.618], [7.819, 8.658, 7.323], [2.348, 5.381, 10.654], [4.405, 2.566, 1.431], [0.562, 6.688, 6.164]], "Sn": [[6.472, 8.082, 4.364], [5.417, 0.93, 0.837], [9.678, 7.61, 10.289], [6.908, 10.546, 7.035], [1.998, 1.085, 6.109], [2.956, 4.743, 3.524], [5.152, 8.428, 1.7], [9.143, 4.895, 8.638], [3.941, 4.158, 0.285], [4.389, 10.539, 4.326], [10.213, 0.111, 4.899], [1.722, 7.989, 5.024], [6.971, 5.875, 0.844], [9.601, 7.818, 6.672], [6.737, 8.169, 9.147], [5.933, 3.125, 8.779], [1.903, 6.719, 9.267], [4.516, 6.0, 6.701], [2.157, 9.653, 10.73], [5.291, 2.819, 5.625], [2.523, 1.585, 9.116], [9.788, 6.715, 3.055], [8.318, 2.575, 0.583], [7.646, 0.611, 3.599]]}}, "run_times": ["r²SCAN response to a field in our DFT code, 4 runs (97 atoms): 27 to 36 s each on one H100."]}